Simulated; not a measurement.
{"formula": "Co7NiSi16", "space_group": "Fm-3m", "property": "Raman spectrum", "method": {"name": "harmonic modes at Γ, from force constants by perturbation theory in r²SCAN", "program": "The DFT code, with our own scripts for the modes and their symmetries", "known_error": "In our tests on 8 metals, half of 23 measured Raman lines were met within 2.1%, but three were 13 to 15% off."}, "notes": ["The lines' areas aren't calculated.", "The k-points can move a metal's low modes far: in our tests a denser mesh raised one by half in one metal, and made a large imaginary one real in another."], "caution": "Some of these results are doubtful; see the notes after them.", "structure": {"cell": {"a": 10.639}, "sites": [["Co", "4a", 0, 0, 0], ["Co", "24d", 0, 0.25, 0.25], ["Ni", "4b", 0.5, 0.5, 0.5], ["Si", "32f", 0.1248, 0.1248, 0.1248], ["Si", "32f", 0.3737, 0.3737, 0.3737]], "relaxed_in": "r²SCAN", "starting_structure": "an ordered model of a disordered alloy, made by putting other elements into a structure from the Materials Project or the Crystallography Open Database and relaxing it with the learned potential PET-OMat"}, "values": {"lines_allowed_by_symmetry": 8, "strongest_line_cm-1": null, "strongest_line_percent_of_area": null, "strongest_line_efficiency_1e-9_per_cm_per_sr": null, "total_efficiency_1e-9_per_cm_per_sr": null, "lines": [{"frequency_cm-1": 279, "symmetry": "T2g", "kinetic_energy_and_motion": "Si 100%"}, {"frequency_cm-1": 317, "symmetry": "T2g", "kinetic_energy_and_motion": "Si 100%"}, {"frequency_cm-1": 319, "symmetry": "Eg", "kinetic_energy_and_motion": "Si 100%"}, {"frequency_cm-1": 342, "symmetry": "T2g", "kinetic_energy_and_motion": "Si 100%"}, {"frequency_cm-1": 359, "symmetry": "A1g", "kinetic_energy_and_motion": "Si 100%"}, {"frequency_cm-1": 369, "symmetry": "T2g", "kinetic_energy_and_motion": "Si 100%"}, {"frequency_cm-1": 395, "symmetry": "A1g", "kinetic_energy_and_motion": "Si 100%"}, {"frequency_cm-1": 398, "symmetry": "Eg", "kinetic_energy_and_motion": "Si 100%"}], "optical_modes_by_where_symmetry_allows_them": {"Raman": "2A1g + 2Eg + 4T2g", "infrared": "8T1u", "neither Raman nor infrared": "3A2u + 3Eu + 2T1g + 4T2u"}}, "ground_state": {"method": "r²SCAN", "program": "dft", "energy_above_hull_meV_per_atom": 0, "magnetic_order": "none"}, "notes_on_the_results": {"notes": ["In r²SCAN the crystal has no gap, so any laser would be in resonance.", "A separate calculation of its harmonic spectrum, by frozen waves, found no imaginary mode at its own wavevectors."]}, "run_times": {"this_property": ["r²SCAN DFPT Γ-point phonons with their ground state (24 atoms, 7×7×7 k-mesh): 40 min on 16 vCPUs (AMD EPYC)."]}}